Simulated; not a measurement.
{"formula": "TiAl", "space_group": "P4/mmm", "property": "vacancy", "of": {"defect": "Al vacancy", "charge": 0}, "method": {"name": "r²SCAN supercell, relaxed in a fixed cell", "program": "dft", "known_error": "In 25 pure metals the vacancy's energy was 0.3 eV from the measured one on average and up to 1.1 eV off; no alloy or metallic compound was checked, and of magnetic compounds only two oxides, whose O vacancies were 0.3 and 0.9 eV too high."}, "notes": ["It is in an antiferromagnetic supercell of 48 atoms that repeats every 9.4 Å.", "In the compound the chemical potential of Al is at most its element's, and wherever it is lower, the vacancy costs less by as much."], "caution": "The crystal's structure or ground state is in some doubt; see the notes after the results.", "values": {"formation_energy_with_its_atom_put_in_its_element_eV": 2.89, "the_same_with_no_atom_moved_eV": 2.92, "element_as": "fcc Al (space group Fm-3m)", "change_of_net_moment_muB": 0.0}, "structure": {"cell": {"a": 2.81, "c": 4.075}, "sites": [["Ti", "1a", 0, 0, 0], ["Al", "1d", 0.5, 0.5, 0.5]], "relaxed_in": "r²SCAN", "starting_structure": "a calculated one from the Materials Project"}, "ground_state": {"method": "r²SCAN", "program": "dft", "energy_above_hull_meV_per_atom": 0, "magnetic_order": "antiferromagnetic", "kind_of_order_is_decided_in_this_method": false}, "notes_on_the_results": {"notes": ["Relaxing moves the nearest atoms: 4 Al by 0.03 Å outwards on average; 8 Ti by 0.02 Å inwards on average.", "A learned potential (PET-OMat) gave DFT its first guess, and found no other low minimum by pushing the atoms around this vacancy.", "The remaining notes are on the crystal's structure and ground state.", "The magnetic order is undecided, since the lowest states are too close to rank with confidence. Only some starts reach its moments, and DFT often gives such a metal moments that the real one lacks, so this one's may not be real."]}, "run_times": {"this_property": ["The learned potential PET-OMat, relaxations of a supercell with a vacancy (47 atoms, 1 defect position): 19 s on 16 vCPUs (AMD EPYC).", "r²SCAN relaxation in a fixed cell, with its SCF unconverged (47 atoms, 3×3×3 k-mesh, spin-polarised, 2 steps): 26 min on 16 vCPUs (AMD EPYC).", "r²SCAN relaxation in a fixed cell (47 atoms, 3×3×3 k-mesh, spin-polarised, 4 steps): 20 min on 32 vCPUs (AMD EPYC).", "r²SCAN relaxation in a fixed cell (48 atoms, 3×3×3 k-mesh, spin-polarised, 4 steps): 9.2 min on 16 vCPUs (AMD EPYC).", "r²SCAN single point, 3 runs (spin-polarised): from 72 s (4 atoms, 2,520 k-points) to 60 min (47 atoms, 210 k-points) on 16 vCPUs (AMD EPYC), summing to 74 min.", "r²SCAN single point (4 atoms, 324 k-points, spin-polarised): 14 s on 4 vCPUs (AMD EPYC).", "Together these used 40 vCPU-hours.", "Its runs, timed or not, include those on the perfect crystal, but not any shared ones behind its element's energy."]}}